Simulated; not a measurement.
{"formula": "Ba2RhIr", "space_group": "Amm2", "property": "optical response and colour of a metal", "method": {"name": "r²SCAN", "program": "dft", "known_error": "In our tests on 21 metals, its reflectance near 633 nm missed the measured one by 4 percentage points in the median, but by 19 to 28 in copper, TiN and AuAl₂, and in an earlier test by 38 in VN."}, "notes": ["The spectrum is that of independent particles, without local fields or spin–orbit coupling. The free electrons' damping isn't calculated, but taken as 0.1 eV. The transitions between bands are smeared by 0.1 eV, and their lifetimes, which would smooth peaks and dips, are left out.", "A reflectance is a flat surface's at normal incidence, and the colour is that of its mirror reflection in daylight. They and ε are means over polarisations. The film is free-standing and has that mean ε, and the sunlight is AM1.5G. The sphere is far smaller than the wavelength, and a value for a range is a mean over photon energy.", "The lowest plasmon is taken as the first energy at which ε₁ rises through zero with an ε₂ under 2, or under 5 if that zero is sharp. The strongest peak of energy loss can lie far higher. Over 8 eV ε₁ often grazes zero, so the plasmon can be many eV wide, and another zero could have counted. Its energy hasn't been tested against measurement."], "caution": "The crystal's structure or ground state is in some doubt; see the notes after the results.", "structure": {"cell": {"a": 4.628, "b": 4.932, "c": 10.747}, "sites": [["Ba", "2a", 0, 0, 0], ["Ba", "2b", 0.5, 0, 0.2937], ["Rh", "2a", 0, 0, 0.6789], ["Ir", "2b", 0.5, 0, 0.6105]], "relaxed_in": "r²SCAN", "starting_structure": "a calculated one from the Alexandria database"}, "values": {"unscreened_plasma_energy_of_free_electrons_eV": 2.88, "least_unscreened_plasma_energy_over_polarisations_eV": 2.04, "polarisation_of_plasmon_and_onset": "along a", "lowest_plasmon_eV": 9.07, "interband_onset_eV": null, "reflectance_percent": {"450 nm": 46, "550 nm": 46, "633 nm": 45, "650 nm": 44}, "permittivity_at_633_nm": {"ε1": 9.3, "ε2": 17}, "interband_ε2": {"0.5 eV": 18, "0.75 eV": 15, "1 eV": 13, "1.25 eV": 11, "1.5 eV": 12, "2 eV": 18, "3 eV": 11, "5 eV": 5.2}, "colour_CIELAB": {"L*": 73, "a*": 0, "b*": 0, "C*": 0}, "sunlight_absorbed_by_an_opaque_piece_percent": 56, "daylight_through_a_10_nm_film_percent": 28, "width_of_hyperbolic_range_eV": 0.0, "absorption_of_a_small_sphere_in_water_um2_per_um3": {"400 to 700 nm": 12, "700 to 1350 nm": 5.1}, "mean_interband_ε2_from_800_to_2500_nm": 13}, "ground_state": {"method": "r²SCAN", "program": "dft", "energy_above_hull_meV_per_atom": 33, "magnetic_order": "none"}, "notes_on_the_results": {"notes": ["The free electrons' plasma energy is 2.88 eV (3.9 along a, 2.3 along b and 2.0 along c). The plasmon is given for light polarised along a, where the crystal conducts best. That polarisation's ε₁ first rises through zero at 1.27 eV, but with an ε₂ of 17 that is too damped to count as a plasmon. The lowest zero that is sharp, or has little loss, is the plasmon at 9.07 eV.", "Up to 8 eV, the mean ε₂ of the transitions between bands has a local peak of 19 at 2.1 eV. For light polarised along a, the ε₂ of the transitions between bands is already over 1 at 0.3 eV, the lowest energy that is looked at, so no onset is given. A clear window, in which it stays under 1 just above the plasmon, is looked for only where the plasmon lies under 5 eV.", "At 633 nm, by axis, ε is 8.5 + 29i along a, 7.9 + 13i along b and 11 + 10i along c. Depending on the polarisation, it reflects 56% along a, 40% along b and 38% along c, a contrast of 18 points.", "The absorption of a small sphere of it in water has no strong, clear peak between 0.5 and 5 eV, but rises to 111 μm² per μm³ by 5 eV. The sphere's plasmon needs ε₁ near −3.5 and a small ε₂.", "From 2.10 eV to 4.21 eV, ε₁ is negative for one polarisation and positive for another, and that is the widest of several such stretches. But to count as hyperbolic it has to be larger in size than ε₂ in both, and no such range is 0.05 eV wide. Within that stretch it comes nearest at 3.00 eV, where ε is −10 + 10i along a, 8.2 + 9.1i along b and 7.7 + 14i along c.", "The remaining notes are on the crystal's structure and ground state.", "Another structure of this formula, one from Alexandria in space group R3m, lies 13 meV per atom below the crystal."]}, "run_times": {"this_property": ["r²SCAN single point with independent-particle optics (4 atoms, 504 k-points, 252-point k-mesh for the optics, 82 bands, k·p interpolation between the k-points): 96 s on 4 vCPUs (Intel Xeon)."]}}